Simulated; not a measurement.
{"formula": "Ba2Mg(BO3)2", "space_group": "R-3m", "property": "point defect", "of": {"defect": "O vacancy"}, "method": {"name": "HSE06 supercell at one k-point, with the atoms held where r²SCAN left them after a search in PBEsol, and corrected for its size", "program": "VASP 6.6.1, with our DFT code for the band gap and the permittivities, and pydefect 0.10.1 for the correction", "known_error": "Seven anion vacancies' levels were 0.5 eV from measured ones on average."}, "notes": ["Charges from +2 to −2 were calculated, in a supercell of 66 atoms whose images lie 9.9 Å apart. There, at one mean-value k-point, away from Γ, VASP relaxed nine defect structures with PBEsol, and then, with r²SCAN, the best at each charge that the defect held. A relaxation stops, often at its first step in the second functional, once it is predicted to gain under 4 meV more in the first or 8 meV in the second, and that gain is counted. One that runs out of steps may have up to 50 meV left. The size correction (after Kumagai and Oba) uses a static permittivity of 10.7 to 12.5 by axis.", "The remaining notes are on the crystal's structure and ground state.", "The gap in r²SCAN is typically 20 to 30% too narrow, by our tests."], "caution": "Some of these results are doubtful; see the notes after them.", "structure": {"cell": {"a": 5.352, "c": 16.563}, "sites": [["Ba", "6c", 0, 0, 0.2238], ["Mg", "3a", 0, 0, 0], ["B", "6c", 0, 0, 0.4101], ["O", "18h", 0.1495, 0.8505, 0.5908]], "relaxed_in": "r²SCAN", "starting_structure": "a measured one from the Crystallography Open Database"}, "values": {"host_band_gap_eV": 6.61, "stable_charges": [2, 1, 0, -1, -2], "transition_levels": [{"charges": "+2/+1", "above_valence_band_eV": 2.69, "below_conduction_band_eV": 3.92}, {"charges": "+1/0", "above_valence_band_eV": 3.24, "below_conduction_band_eV": 3.37}, {"charges": "0/-1", "above_valence_band_eV": 5.11, "below_conduction_band_eV": 1.49}, {"charges": "-1/-2", "above_valence_band_eV": 5.36, "below_conduction_band_eV": 1.25}]}, "ground_state": {"method": "r²SCAN", "program": "our DFT code", "energy_above_hull_meV_per_atom": 0, "magnetic_order": "none"}, "notes_on_the_results": {"notes": ["VASP then ran HSE06 on five of the defect's structures and on the perfect cell, with the atoms held. Those are the states that were stable in r²SCAN or might become so, and the hybrid hasn't tested any other charge. The valence-band top is the perfect cell's highest level, moved by r²SCAN's step from its k-point to the true top, and the gap of 6.6 eV is HSE06's by our DFT code.", "As the Fermi level rises through the gap, the defect's charge goes from +2 to +1, then 0, then −1, then −2. (+2/+1) lies 2.69 eV above the valence-band top and 3.92 eV below the conduction-band bottom. (+1/0) lies 3.24 eV above the valence-band top and 3.37 eV below the conduction-band bottom. (0/−1) lies 5.11 eV above the valence-band top and 1.49 eV below the conduction-band bottom. (−1/−2) lies 5.36 eV above the valence-band top and 1.25 eV below the conduction-band bottom.", "Counting from the valence-band top, the study from r²SCAN's energies, in the same gap, has (+2/+1) at 2.59 eV; (+1/0) at 3.29 eV; (0/−1) at 5.18 eV; (−1/−2) at 5.41 eV.", "At a charge of +2, its nearest B (at first 1.39 Å away) moves about 0.5 Å outwards. At a charge of +1, with one unpaired electron and 45% of the atoms' spin on one B, its nearest B (at first 1.39 Å away) moves about 0.15 Å outwards. At a charge of 0, its nearest B (at first 1.39 Å away) moves about 0.05 Å inwards. At a charge of −1, with one unpaired electron, its nearest B (at first 1.39 Å away) moves about 0.35 Å outwards. At a charge of −2, its nearest B (at first 1.39 Å away) moves about 0.25 Å outwards.", "HSE06 often makes so wide a gap too narrow, by a few tenths of an eV or, in the widest, by over 2 eV, so levels may lie further from one edge or both than is given, and one just inside the true gap may be missed."]}, "run_times": {"this_property": ["Our DFT code, r²SCAN single point (11 atoms, 108 k-points): 3 s on 4 vCPUs (AMD EPYC 9R45).", "Our DFT code, HSE06 single point with band energies (11 atoms, 50 k-points, bands at 1 k-point): 16 s on 16 vCPUs (AMD EPYC).", "Our DFT code, r²SCAN single point with band energies (11 atoms, 196 k-points, bands at 4 k-points): 7 s on 4 vCPUs (AMD EPYC).", "Our DFT code, r²SCAN DFPT Γ-point phonons, permittivity and Born charges with their ground state (11 atoms, 108 k-points, further k-points of its own for the field's response): 48 s on 4 vCPUs (Intel Xeon 6975P-C).", "pydefect, finite-size charge corrections, 16 runs: 2 to 3 s each on 4 vCPUs (AMD EPYC), summing to 39 s.", "Its runs, timed or not, include those on the perfect crystal, and the semilocal search for the defect's structures."]}}